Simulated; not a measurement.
{"formula": "C28H24O4S4", "space_group": "P-1", "property": "electric field gradients and quadrupole couplings", "method": {"name": "r²SCAN+rVV10", "program": "dft", "known_error": "In our tests on 74 crystals, 83 quadrupole couplings of various elements lay typically 10% from the measured ones, and within 25% four times in five, though small ones can be far off."}, "notes": ["The gradients are for atoms at rest. Vzz is the tensor's principal value of largest size. A coupling is the size of eQVzz/h, for the isotope's tabulated quadrupole moment Q (Stone, IAEA, INDC(NDS)-0833, 2021). A site's number counts its element's sites in the structure's order.", "Our tests had no ²H. Where water or a CH₃, NH₃ or NH₄ group turns, a measured coupling is an average, and can be far smaller.", "The remaining notes are on the crystal's structure and ground state.", "In a crystal of molecules, the gap in r²SCAN+rVV10 was typically 35 to 45% narrower than by G₀W₀ in our tests."], "caution": "Some of these results are doubtful; see the notes after them.", "values": {"sites": {"C1": {"Vzz_1e21_V_per_m2": 2.8, "asymmetry": 0.13}, "C2": {"Vzz_1e21_V_per_m2": 2.75, "asymmetry": 0.27}, "C3": {"Vzz_1e21_V_per_m2": -2.29, "asymmetry": 0.1}, "C4": {"Vzz_1e21_V_per_m2": 2.64, "asymmetry": 0.25}, "C5": {"Vzz_1e21_V_per_m2": 2.69, "asymmetry": 0.28}, "C6": {"Vzz_1e21_V_per_m2": -2.04, "asymmetry": 0.47}, "C7": {"Vzz_1e21_V_per_m2": -2.7, "asymmetry": 0.53}, "C8": {"Vzz_1e21_V_per_m2": -2.23, "asymmetry": 0.22}, "C9": {"Vzz_1e21_V_per_m2": 4.82, "asymmetry": 0.09}, "C10": {"Vzz_1e21_V_per_m2": 2.46, "asymmetry": 0.07}, "C11": {"Vzz_1e21_V_per_m2": -2.92, "asymmetry": 0.18}, "C12": {"Vzz_1e21_V_per_m2": 0.62, "asymmetry": 0.39}, "C13": {"Vzz_1e21_V_per_m2": 2.96, "asymmetry": 0.21}, "C14": {"Vzz_1e21_V_per_m2": -1.96, "asymmetry": 0.66}, "H1": {"Vzz_1e21_V_per_m2": 2.86, "asymmetry": 0.07, "isotope": "2H", "quadrupole_coupling_size_MHz": 0.198, "highest_NQR_line_MHz": 0.152}, "H2": {"Vzz_1e21_V_per_m2": 2.87, "asymmetry": 0.06, "isotope": "2H", "quadrupole_coupling_size_MHz": 0.198, "highest_NQR_line_MHz": 0.152}, "H3": {"Vzz_1e21_V_per_m2": 2.84, "asymmetry": 0.06, "isotope": "2H", "quadrupole_coupling_size_MHz": 0.196, "highest_NQR_line_MHz": 0.15}, "H4": {"Vzz_1e21_V_per_m2": 2.88, "asymmetry": 0.06, "isotope": "2H", "quadrupole_coupling_size_MHz": 0.199, "highest_NQR_line_MHz": 0.152}, "H5": {"Vzz_1e21_V_per_m2": 2.64, "asymmetry": 0.08, "isotope": "2H", "quadrupole_coupling_size_MHz": 0.182, "highest_NQR_line_MHz": 0.14}, "H6": {"Vzz_1e21_V_per_m2": 2.64, "asymmetry": 0.07, "isotope": "2H", "quadrupole_coupling_size_MHz": 0.183, "highest_NQR_line_MHz": 0.14}, "H7": {"Vzz_1e21_V_per_m2": 2.89, "asymmetry": 0.07, "isotope": "2H", "quadrupole_coupling_size_MHz": 0.2, "highest_NQR_line_MHz": 0.154}, "H8": {"Vzz_1e21_V_per_m2": 2.79, "asymmetry": 0.02, "isotope": "2H", "quadrupole_coupling_size_MHz": 0.193, "highest_NQR_line_MHz": 0.146}, "H9": {"Vzz_1e21_V_per_m2": 2.77, "asymmetry": 0.03, "isotope": "2H", "quadrupole_coupling_size_MHz": 0.192, "highest_NQR_line_MHz": 0.145}, "H10": {"Vzz_1e21_V_per_m2": 3.38, "asymmetry": 0.18, "isotope": "2H", "quadrupole_coupling_size_MHz": 0.234, "highest_NQR_line_MHz": 0.186}, "H11": {"Vzz_1e21_V_per_m2": 2.8, "asymmetry": 0.03, "isotope": "2H", "quadrupole_coupling_size_MHz": 0.194, "highest_NQR_line_MHz": 0.147}, "H12": {"Vzz_1e21_V_per_m2": 2.92, "asymmetry": 0.06, "isotope": "2H", "quadrupole_coupling_size_MHz": 0.202, "highest_NQR_line_MHz": 0.154}, "O1": {"Vzz_1e21_V_per_m2": -19.0, "asymmetry": 0.85, "Vzz_axis": "at 88° to its shortest bond (to C)", "isotope": "17O", "quadrupole_coupling_size_MHz": 11.8, "highest_NQR_line_MHz": 3.18}, "O2": {"Vzz_1e21_V_per_m2": 15.0, "asymmetry": 0.76, "Vzz_axis": "at 45° to the line to its nearest atom, an H", "isotope": "17O", "quadrupole_coupling_size_MHz": 9.29, "highest_NQR_line_MHz": 2.56}, "S1": {"Vzz_1e21_V_per_m2": -23.8, "asymmetry": 0.75, "isotope": "33S", "quadrupole_coupling_size_MHz": 39.9, "highest_NQR_line_MHz": 21.7}, "S2": {"Vzz_1e21_V_per_m2": -28.1, "asymmetry": 0.57, "isotope": "33S", "quadrupole_coupling_size_MHz": 47.1, "highest_NQR_line_MHz": 24.8}}}, "structure": {"cell": {"a": 8.851, "b": 8.815, "c": 9.764, "alpha": 65.81, "beta": 74.03, "gamma": 63.38}, "sites": [["C", "2i", 0.0247, 0.2083, 0.2498], ["C", "2i", 0.0455, 0.2735, 0.0932], ["C", "2i", 0.0654, 0.7165, 0.991], ["C", "2i", 0.1104, 0.8448, 0.675], ["C", "2i", 0.1583, 0.5893, 0.4165], ["C", "2i", 0.1749, 0.5473, 0.2885], ["C", "2i", 0.2049, 0.7652, 0.9154], ["C", "2i", 0.2258, 0.8297, 0.7573], ["C", "2i", 0.2817, 0.887, 0.0505], ["C", "2i", 0.281, 0.4883, 0.5165], ["C", "2i", 0.3191, 0.4033, 0.2581], ["C", "2i", 0.4215, 0.8322, 0.1414], ["C", "2i", 0.4201, 0.3421, 0.4898], ["C", "2i", 0.4393, 0.2985, 0.3625], ["H", "2i", 0.0467, 0.7023, 0.4367], ["H", "2i", 0.1133, 0.2015, 0.3121], ["H", "2i", 0.1489, 0.3185, 0.0346], ["H", "2i", 0.1307, 0.8949, 0.5527], ["H", "2i", 0.1584, 0.9061, 0.1196], ["H", "2i", 0.2709, 1.0102, 0.9537], ["H", "2i", 0.2666, 0.5223, 0.6153], ["H", "2i", 0.393, 0.9361, 0.1887], ["H", "2i", 0.4328, 0.7056, 0.2336], ["H", "2i", 0.4557, 0.2996, 0.1072], ["H", "2i", 0.4563, 0.1848, 0.9288], ["H", "2i", 0.4851, 0.7417, 0.4318], ["O", "2i", 0.3247, 0.7431, 0.9931], ["O", "2i", 0.3352, 0.3689, 0.1319], ["S", "2i", -0.0021, 0.6639, 0.186], ["S", "2i", 0.3949, 0.9035, 0.6588]], "relaxed_in": "r²SCAN+rVV10", "starting_structure": "a measured one from the Crystallography Open Database"}, "ground_state": {"method": "r²SCAN+rVV10", "program": "dft", "energy_above_hull_meV_per_atom": 205, "magnetic_order": "none"}, "notes_on_the_results": {"notes": ["By Löwdin's projections, O1's p orbital along the axis of Vzz holds 1.88 electrons, and the two across it 1.42 each on average; O2's p orbital along the axis of Vzz holds 1.33 electrons, and the two across it 1.76 each on average. These counts move charge from anions to cations, so they compare only between sites with like neighbours, and to about 0.03 electron. In our tests such counts followed large changes of a gradient, but not always those of about 10%.", "Where the asymmetry is near 1, Vzz's sign and axis say little.", "The remaining notes are on the crystal's structure and ground state.", "Its volume ends 7% smaller than in the measured structure from which it began. The calculation leaves out thermal and zero-point expansion."]}, "run_times": {"this_property": ["r²SCAN+rVV10 single point with electric field gradients (60 atoms, 80 k-points): 27 s on 16 vCPUs (AMD EPYC).", "r²SCAN+rVV10 single point (60 atoms, 80 k-points): 56 s on 16 vCPUs (AMD EPYC).", "Together these used 22 vCPU-minutes."]}}